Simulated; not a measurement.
{"formula": "Sr3YFe2O8", "space_group": "Cm", "property": "orbital make-up of the electronic states", "method": {"name": "r²SCAN+U (U = 2.5 eV on Fe), with Löwdin's projections of the states", "program": "our DFT code", "known_error": "In our tests on eleven compounds of Cr to Ni, VASP's U, which acts on other orbitals than our DFT code's, gave the d states 1 to 9 points more of the valence edge, in one made the lowest empty state another band's, and moved the d states' centre up by up to 0.4 eV and the anion's p down by up to 0.6 in the five where those were compared, while another choice of orbitals often changes a share by 10 to 60% of itself."}, "notes": ["Our DFT code projects the states on free atoms' orbitals, made orthogonal by Löwdin's method, and our own script averages over energy, so counts and shares are approximate.", "A shell's centre is the mean energy of the middle 80% of its filled states, over all its element's atoms, and its marks are the means around their 10% and 90% points. Its count includes its share of the bonds, so a formally empty shell has one too.", "What a shell has below the lowest energy that is counted, as in the 2s bands of N, O and F, is left out, so its count can be short.", "Energies are from the valence-band top, and states are counted down to −12 eV. A shell may have gaps between its marks, so its centre is a mean and needn't be a level. Weight in a distant band can pull a mark far out, and the centre too.", "The U lowers the filled states of the shell that it acts on and raises the empty ones, so these figures depend on its size.", "The shares of the highest filled and the lowest empty state are means over any states that are degenerate with them. Those within 0.3 eV can differ, since a flatter band nearby can outweigh that state.", "The rest of the states lies in shells that aren't named, such as most elements' outer s, or in no orbital, as between the atoms. Most metals' empty p shells aren't projected on, so their neighbours' counts and shares take in part of that weight.", "The empty d shell of Sr is projected on for the shares, and not for the counts.", "The d shells of Sr and Y are wide enough to take in part of the neighbours' states, so their weight in the filled states can be too high.", "The remaining notes are on the crystal's structure and ground state.", "In our tests on oxides, the gap in r²SCAN with a U missed measured ones by 0.5 eV on average, and was about as often too wide as too narrow.", "r²SCAN+U can choose the wrong magnetic order, or give one to a crystal that really has none."], "caution": "The crystal's structure or ground state is in some doubt; see the notes after the results.", "values": {"filled_shells": {"Y 4d": {"electrons_per_atom": 1.2, "centre_eV": -2.65, "lower_mark_eV": -4.8, "upper_mark_eV": -1.4}, "Fe 3d": {"electrons_per_atom": 5.6, "centre_eV": -6.06, "lower_mark_eV": -7.6, "upper_mark_eV": -2.4}, "O 2p": {"electrons_per_atom": 5.2, "centre_eV": -2.54, "lower_mark_eV": -5.3, "upper_mark_eV": -1.1}}, "shares_within_0.3_eV_of_the_valence_band_top_percent": {"O 2p": 74, "Fe 3d": 19, "Sr 4d": 2, "Y 4d": 1, "the rest": 4}, "shares_within_0.3_eV_of_the_conduction_band_bottom_percent": {"O 2p": 67, "Fe 3d": 28, "Sr 4d": 1, "the rest": 5}, "shares_of_the_highest_filled_state_percent": {"O 2p": 75, "Fe 3d": 18, "Sr 4d": 1, "Y 4d": 1, "the rest": 5}, "shares_of_the_lowest_empty_state_percent": {"O 2p": 66, "Fe 3d": 29, "Sr 4d": 1, "the rest": 5}, "other_spins_edge_below_the_valence_band_top_eV": 0.75, "other_spins_edge_above_the_conduction_band_bottom_eV": 0.74, "top_and_bottom_have_opposite_spins": false}, "structure": {"cell": {"a": 12.614, "b": 5.358, "c": 5.437, "beta": 90.02}, "sites": [["Sr", "2a", 0, 0, 0], ["Sr", "2a", 0.2068, 0, 0.5035], ["Sr", "2a", 0.5006, 0, 0.5071], ["Y", "2a", 0.7151, 0, 0.0297], ["Fe", "2a", 0.3454, 0, 0.0053], ["Fe", "2a", 0.8561, 0, 0.5044], ["O", "2a", 0.0109, 0, 0.5179], ["O", "2a", 0.189, 0, 0.0274], ["O", "2a", 0.5458, 0, 0.9748], ["O", "2a", 0.6949, 0, 0.4456], ["O", "4b", 0.3412, 0.2522, 0.7665], ["O", "4b", 0.3585, 0.2458, 0.2439]], "relaxed_in": "r²SCAN+U (U = 2.5 eV on Fe)", "starting_structure": "a guess, made by putting other elements into a known structure and scaling its cell"}, "ground_state": {"method": "r²SCAN+U", "program": "our DFT code", "energy_above_hull_meV_per_atom": 42, "magnetic_order": "ferromagnetic", "kind_of_order_is_decided_in_this_method": false}, "notes_on_the_results": {"notes": ["The remaining notes are on the crystal's structure and ground state.", "The crystal's relaxation began in space group Amm2 with 14 atoms in the primitive cell, and didn't keep that symmetry.", "The magnetic order is undecided, since an order that lay near or below parallel spins in rougher runs has no final run on this structure.", "The electrons with a U may settle in several states, and this is the lowest that a search found in this cell."]}, "run_times": {"this_property": ["Our DFT code, r²SCAN+U single point with density of states, 2 runs (28 atoms, 6×6×6 k-mesh, 12×12×12 k-mesh for the density of states, spin-polarised): 14 min each on 16 vCPUs (AMD EPYC).", "Of these, the runs added for the analysis of the shells (methods run: r²SCAN+U) used 3.7 vCPU-hours.", "Of these, the runs added for the analysis of the band edges (methods run: r²SCAN+U) used 3.8 vCPU-hours.", "A calculation may also rest on runs that weren't added for it."]}}